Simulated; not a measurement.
{"material": "amorphous Si₀.₈Ta₀.₂O₁.₈N₀.₂ on GaN", "family": "amorphous insulators on GaN and silicon carbide", "design": {"channel": "GaN", "host": "Si", "guest": "Ta", "share": 0.2, "nitrogen": 0.1}, "what": "one periodic stack of amorphous Si₀.₈Ta₀.₂O₁.₈N₀.₂ and GaN(0001), with two interfaces", "formula": "Ga120Ta8H18N130O78Si32", "method": "Quenched from the melt with the learned potential PET-MAD, and partly relaxed in r²SCAN with the channel's inner planes held. The barriers use this stack's line-up, HSE06 edges for the channel, and dielectric-dependent PBE0 edges for the vibrating glass. The channel is two mirrored halves, whose backs are capped with hydrogen and face each other across a gap.", "check_against_measurements": {"summary": "Barriers for holes were compared with 18 photoemission values from three groups, mostly of simple oxides on GaN. A change of insulator within one group's values was 0.63 eV off, against 1.03 eV for predicting no change, but among the metal oxides alone it was hardly better than predicting no change. Barriers for electrons failed the same check (1.6 eV off, no better than no change), and oxynitrides, the interface's own dipole and the other properties are unchecked.", "properties": {"barrier for holes": {"bar": "missed, with an error in a change of 0.63 eV, where 0.5 was allowed and predicting no change gives 1.03", "least_change_taken_as_resolved": "0.65 eV"}}, "failed": {"barrier for electrons": "an error in a change of 1.63 eV, against a bar of 0.50 and 1.60 for predicting no change"}}, "known_limit": "Against 12 measured cases on GaN and SiC, ten of this method's conduction edges were within about 0.8 eV, as often high as low. MgO's was about 3 eV too low, and that of an oxide of Al and Ti 1.5 eV too high. So a change in the barrier for electrons between insulators was no better than predicting none.", "caveats": ["By our own rule, a cell is partly crystallised if its cations' strongest Bragg peak is over half a perfect crystal's. Glassy ones have 0.15 to 0.4 of it, and some lie between.", "The hybrid's gaps of these glasses can miss those of real films by about 2 eV either way. Silica's is 9.9 eV against a measured 8.9 (Afanas'ev and Stesmans, 2000), and MgO's barriers on GaN are 2.3 eV for holes and 0.1 for electrons, against a measured 1.2 and 2.8 (Supardan and colleagues, 2019)."], "against_photoemission": "This very pair wasn't compared. In the check's SiO₂ on GaN, the barrier for holes is within 0.1 eV of the median of 2 series of measurements (whose values span 1.2 eV). Nitrogen moves the valence edge, and this design may miss by another amount.", "quench_ps": 13.8, "partly_crystallised": false, "strongest_bragg_peak_of_the_cations": 0.22, "barriers_ev": {"electrons": 2.725, "holes": 1.534}, "r2scan_gap_at_one_k_point_ev": 1.265, "largest_force_left_ev_angstrom": 0.122, "structure_from_learned_potential": {"lattice_angstrom": [[9.567, 5.524, 0.0], [-9.567, 5.524, 0.0], [0.0, 0.0, 47.127]], "sites_fractional": [["Ga", 0.9942, 0.5071, 0.5973], ["Ga", 0.1681, 0.8318, 0.5942], ["Ga", 0.0027, 0.0015, 0.5928], ["Ga", 0.1612, 0.3322, 0.5894], ["Ga", 0.3206, 0.6545, 0.5966], ["Ga", 0.3384, 0.1632, 0.593], ["Ga", 0.4949, 0.4941, 0.5944], ["Ga", 0.6687, 0.8329, 0.5939], ["Ga", 0.4982, 0.9944, 0.5941], ["Ga", 0.6681, 0.3265, 0.5962], ["Ga", 0.8255, 0.6748, 0.5957], ["Ga", 0.8236, 0.1658, 0.6041], ["N", 0.1621, 0.6624, 0.5814], ["N", 0.3325, 0.9939, 0.5797], ["N", 0.1719, 0.1703, 0.581], ["N", 0.329, 0.4958, 0.5809], ["N", 0.4914, 0.8182, 0.582], ["N", 0.5043, 0.3332, 0.5813], ["N", 0.6574, 0.6625, 0.5808], ["N", 0.8327, 0.0044, 0.5833], ["N", 0.6666, 0.1613, 0.5816], ["N", 0.8269, 0.5046, 0.5824], ["N", 0.9999, 0.83, 0.581], ["N", 0.9917, 0.3325, 0.5854], ["Ga", 0.1661, 0.6658, 0.5404], ["Ga", 0.3335, 0.9986, 0.5393], ["Ga", 0.1679, 0.1665, 0.5392], ["Ga", 0.3343, 0.5013, 0.5395], ["Ga", 0.4983, 0.8307, 0.5405], ["Ga", 0.5021, 0.3339, 0.5402], ["Ga", 0.666, 0.6661, 0.5398], ["Ga", 0.8324, 0.0019, 0.5412], ["Ga", 0.6675, 0.1663, 0.5409], ["Ga", 0.8319, 0.5008, 0.541], ["Ga", 0.9999, 0.8316, 0.5399], ["Ga", 0.9954, 0.3326, 0.5413], ["N", 0.0, 0.5, 0.5267], ["N", 0.1667, 0.8333, 0.5267], ["N", 0.0, 0.0, 0.5267], ["N", 0.1667, 0.3333, 0.5267], ["N", 0.3333, 0.6667, 0.5267], ["N", 0.3333, 0.1667, 0.5267], ["N", 0.5, 0.5, 0.5267], ["N", 0.6667, 0.8333, 0.5267], ["N", 0.5, 0.0, 0.5267], ["N", 0.6667, 0.3333, 0.5267], ["N", 0.8333, 0.6667, 0.5267], ["N", 0.8333, 0.1667, 0.5267], ["Ga", 0.0, 0.5, 0.4851], ["Ga", 0.1667, 0.8333, 0.4851], ["Ga", 0.0, 0.0, 0.4851], ["Ga", 0.1667, 0.3333, 0.4851], ["Ga", 0.3333, 0.6667, 0.4851], ["Ga", 0.3333, 0.1667, 0.4851], ["Ga", 0.5, 0.5, 0.4851], ["Ga", 0.6667, 0.8333, 0.4851], ["Ga", 0.5, 0.0, 0.4851], ["Ga", 0.6667, 0.3333, 0.4851], ["Ga", 0.8333, 0.6667, 0.4851], ["Ga", 0.8333, 0.1667, 0.4851], ["N", 0.1667, 0.6667, 0.4716], ["N", 0.3333, 1.0, 0.4716], ["N", 0.1667, 0.1667, 0.4716], ["N", 0.3333, 0.5, 0.4716], ["N", 0.5, 0.8333, 0.4716], ["N", 0.5, 0.3333, 0.4716], ["N", 0.6667, 0.6667, 0.4716], ["N", 0.8333, 1.0, 0.4716], ["N", 0.6667, 0.1667, 0.4716], ["N", 0.8333, 0.5, 0.4716], ["N", 0.0, 0.8333, 0.4716], ["N", 1.0, 0.3333, 0.4716], ["Ga", 0.1667, 0.6667, 0.43], ["Ga", 0.3333, 1.0, 0.43], ["Ga", 0.1667, 0.1667, 0.43], ["Ga", 0.3333, 0.5, 0.43], ["Ga", 0.5, 0.8333, 0.43], ["Ga", 0.5, 0.3333, 0.43], ["Ga", 0.6667, 0.6667, 0.43], ["Ga", 0.8333, 1.0, 0.43], ["Ga", 0.6667, 0.1667, 0.43], ["Ga", 0.8333, 0.5, 0.43], ["Ga", 0.0, 0.8333, 0.43], ["Ga", 1.0, 0.3333, 0.43], ["N", 0.0, 0.5, 0.4164], ["N", 0.1667, 0.8333, 0.4164], ["N", 0.0, 0.0, 0.4164], ["N", 0.1667, 0.3333, 0.4164], ["N", 0.3333, 0.6667, 0.4164], ["N", 0.3333, 0.1667, 0.4164], ["N", 0.5, 0.5, 0.4164], ["N", 0.6667, 0.8333, 0.4164], ["N", 0.5, 0.0, 0.4164], ["N", 0.6667, 0.3333, 0.4164], ["N", 0.8333, 0.6667, 0.4164], ["N", 0.8333, 0.1667, 0.4164], ["Ga", 0.0, 0.5, 0.3749], ["Ga", 0.1667, 0.8333, 0.3749], ["Ga", 0.0, 0.0, 0.3749], ["Ga", 0.1667, 0.3333, 0.3749], ["Ga", 0.3333, 0.6667, 0.3749], ["Ga", 0.3333, 0.1667, 0.3749], ["Ga", 0.5, 0.5, 0.3749], ["Ga", 0.6667, 0.8333, 0.3749], ["Ga", 0.5, 0.0, 0.3749], ["Ga", 0.6667, 0.3333, 0.3749], ["Ga", 0.8333, 0.6667, 0.3749], ["Ga", 0.8333, 0.1667, 0.3749], ["N", 0.1667, 0.6667, 0.3613], ["N", 0.3333, 1.0, 0.3613], ["N", 0.1667, 0.1667, 0.3613], ["N", 0.3333, 0.5, 0.3613], ["N", 0.5, 0.8333, 0.3613], ["N", 0.5, 0.3333, 0.3613], ["N", 0.6667, 0.6667, 0.3613], ["N", 0.8333, 1.0, 0.3613], ["N", 0.6667, 0.1667, 0.3613], ["N", 0.8333, 0.5, 0.3613], ["N", 0.0, 0.8333, 0.3613], ["N", 1.0, 0.3333, 0.3613], ["H", 0.3333, 1.0, 0.3397], ["H", 0.1667, 0.1667, 0.3397], ["H", 0.3333, 0.5, 0.3397], ["H", 0.5, 0.8333, 0.3397], ["H", 0.6667, 0.6667, 0.3397], ["H", 0.6667, 0.1667, 0.3397], ["H", 0.8333, 0.5, 0.3397], ["H", 0.0, 0.8333, 0.3397], ["H", 1.0, 0.3333, 0.3397], ["Ga", 0.0045, 0.507, 0.0033], ["Ga", 0.1596, 0.8288, 0.9996], ["Ga", 0.0035, 0.0006, 0.0011], ["Ga", 0.1809, 0.3353, 0.9975], ["Ga", 0.3349, 0.6764, 0.9993], ["Ga", 0.3447, 0.1663, 0.9999], ["Ga", 0.5035, 0.5089, 0.9978], ["Ga", 0.6663, 0.8362, 0.0029], ["Ga", 0.4945, 0.0096, 0.001], ["Ga", 0.6742, 0.3408, 0.9989], ["Ga", 0.8301, 0.6691, 0.9991], ["Ga", 0.8366, 0.1706, 0.0056], ["N", 0.1697, 0.672, 0.0151], ["N", 0.3241, 0.9935, 0.0148], ["N", 0.1749, 0.1677, 0.013], ["N", 0.336, 0.5081, 0.0121], ["N", 0.5008, 0.8443, 0.0136], ["N", 0.5046, 0.3393, 0.0118], ["N", 0.6665, 0.6686, 0.0154], ["N", 0.8387, 0.0053, 0.0141], ["N", 0.6679, 0.1693, 0.0135], ["N", 0.8347, 0.5058, 0.0147], ["N", 0.9981, 0.8318, 0.0137], ["N", 0.0089, 0.335, 0.0123], ["Ga", 0.1681, 0.6685, 0.0557], ["Ga", 0.3312, 0.9986, 0.0557], ["Ga", 0.1683, 0.1672, 0.0546], ["Ga", 0.3346, 0.5017, 0.054], ["Ga", 0.4993, 0.8343, 0.0551], ["Ga", 0.5009, 0.3352, 0.0542], ["Ga", 0.6667, 0.6656, 0.0555], ["Ga", 0.8342, 0.9994, 0.056], ["Ga", 0.6656, 0.1671, 0.0557], ["Ga", 0.8327, 0.5014, 0.0553], ["Ga", 0.9995, 0.8318, 0.055], ["Ga", 0.0033, 0.3349, 0.0553], ["N", 0.0, 0.5, 0.0687], ["N", 0.1667, 0.8333, 0.0687], ["N", 0.0, 0.0, 0.0687], ["N", 0.1667, 0.3333, 0.0687], ["N", 0.3333, 0.6667, 0.0687], ["N", 0.3333, 0.1667, 0.0687], ["N", 0.5, 0.5, 0.0687], ["N", 0.6667, 0.8333, 0.0687], ["N", 0.5, 0.0, 0.0687], ["N", 0.6667, 0.3333, 0.0687], ["N", 0.8333, 0.6667, 0.0687], ["N", 0.8333, 0.1667, 0.0687], ["Ga", 0.0, 0.5, 0.1102], ["Ga", 0.1667, 0.8333, 0.1102], ["Ga", 0.0, 0.0, 0.1102], ["Ga", 0.1667, 0.3333, 0.1102], ["Ga", 0.3333, 0.6667, 0.1102], ["Ga", 0.3333, 0.1667, 0.1102], ["Ga", 0.5, 0.5, 0.1102], ["Ga", 0.6667, 0.8333, 0.1102], ["Ga", 0.5, 0.0, 0.1102], ["Ga", 0.6667, 0.3333, 0.1102], ["Ga", 0.8333, 0.6667, 0.1102], ["Ga", 0.8333, 0.1667, 0.1102], ["N", 0.1667, 0.6667, 0.1238], ["N", 0.3333, 1.0, 0.1238], ["N", 0.1667, 0.1667, 0.1238], ["N", 0.3333, 0.5, 0.1238], ["N", 0.5, 0.8333, 0.1238], ["N", 0.5, 0.3333, 0.1238], ["N", 0.6667, 0.6667, 0.1238], ["N", 0.8333, 1.0, 0.1238], ["N", 0.6667, 0.1667, 0.1238], ["N", 0.8333, 0.5, 0.1238], ["N", 0.0, 0.8333, 0.1238], ["N", 1.0, 0.3333, 0.1238], ["Ga", 0.1667, 0.6667, 0.1653], ["Ga", 0.3333, 1.0, 0.1653], ["Ga", 0.1667, 0.1667, 0.1653], ["Ga", 0.3333, 0.5, 0.1653], ["Ga", 0.5, 0.8333, 0.1653], ["Ga", 0.5, 0.3333, 0.1653], ["Ga", 0.6667, 0.6667, 0.1653], ["Ga", 0.8333, 1.0, 0.1653], ["Ga", 0.6667, 0.1667, 0.1653], ["Ga", 0.8333, 0.5, 0.1653], ["Ga", 0.0, 0.8333, 0.1653], ["Ga", 1.0, 0.3333, 0.1653], ["N", 0.0, 0.5, 0.1789], ["N", 0.1667, 0.8333, 0.1789], ["N", 0.0, 0.0, 0.1789], ["N", 0.1667, 0.3333, 0.1789], ["N", 0.3333, 0.6667, 0.1789], ["N", 0.3333, 0.1667, 0.1789], ["N", 0.5, 0.5, 0.1789], ["N", 0.6667, 0.8333, 0.1789], ["N", 0.5, 0.0, 0.1789], ["N", 0.6667, 0.3333, 0.1789], ["N", 0.8333, 0.6667, 0.1789], ["N", 0.8333, 0.1667, 0.1789], ["Ga", 0.0, 0.5, 0.2204], ["Ga", 0.1667, 0.8333, 0.2204], ["Ga", 0.0, 0.0, 0.2204], ["Ga", 0.1667, 0.3333, 0.2204], ["Ga", 0.3333, 0.6667, 0.2204], ["Ga", 0.3333, 0.1667, 0.2204], ["Ga", 0.5, 0.5, 0.2204], ["Ga", 0.6667, 0.8333, 0.2204], ["Ga", 0.5, 0.0, 0.2204], ["Ga", 0.6667, 0.3333, 0.2204], ["Ga", 0.8333, 0.6667, 0.2204], ["Ga", 0.8333, 0.1667, 0.2204], ["N", 0.1667, 0.6667, 0.234], ["N", 0.3333, 1.0, 0.234], ["N", 0.1667, 0.1667, 0.234], ["N", 0.3333, 0.5, 0.234], ["N", 0.5, 0.8333, 0.234], ["N", 0.5, 0.3333, 0.234], ["N", 0.6667, 0.6667, 0.234], ["N", 0.8333, 1.0, 0.234], ["N", 0.6667, 0.1667, 0.234], ["N", 0.8333, 0.5, 0.234], ["N", 0.0, 0.8333, 0.234], ["N", 1.0, 0.3333, 0.234], ["H", 0.3333, 1.0, 0.2557], ["H", 0.1667, 0.1667, 0.2557], ["H", 0.3333, 0.5, 0.2557], ["H", 0.5, 0.8333, 0.2557], ["H", 0.6667, 0.6667, 0.2557], ["H", 0.6667, 0.1667, 0.2557], ["H", 0.8333, 0.5, 0.2557], ["H", 0.0, 0.8333, 0.2557], ["H", 1.0, 0.3333, 0.2557], ["Si", 0.1606, 0.8481, 0.6609], ["O", 0.994, 0.2818, 0.7979], ["Ta", 0.0949, 0.95, 0.9314], ["O", 0.5457, 0.7718, 0.8302], ["O", 0.4285, 0.3145, 0.7739], ["O", 0.7122, 0.6724, 0.8202], ["O", 0.2958, 0.5022, 0.7611], ["O", 0.145, 0.8734, 0.8993], ["O", 0.3267, 0.727, 0.9629], ["O", 0.4727, 0.2861, 0.8725], ["O", 0.5492, 0.1929, 0.9149], ["O", 0.7484, 0.3024, 0.6308], ["Si", 0.782, 0.5014, 0.8956], ["O", 0.889, 0.2295, 0.8891], ["O", 0.801, 0.7874, 0.6271], ["Si", 0.7927, 0.902, 0.9075], ["Ta", 0.0569, 0.0006, 0.7079], ["Si", 0.5815, 0.2291, 0.881], ["O", 0.1844, 0.7547, 0.6856], ["Si", 0.8852, 0.4171, 0.9481], ["N", 0.4479, 0.2944, 0.6734], ["O", 0.2879, 0.6656, 0.8218], ["O", 0.6827, 0.7465, 0.9176], ["O", 0.2715, 0.6768, 0.7257], ["O", 0.617, 0.0803, 0.721], ["Si", 0.2518, 0.2754, 0.9304], ["O", 0.9699, 0.5488, 0.6344], ["Si", 0.5738, 0.093, 0.8282], ["O", 0.4492, 0.943, 0.8184], ["O", 0.453, 0.1247, 0.9699], ["O", 0.4401, 0.1766, 0.7214], ["N", 0.013, 0.6086, 0.7337], ["Si", 0.7693, 0.689, 0.7875], ["Si", 0.785, 0.1634, 0.727], ["O", 0.0228, 0.9935, 0.963], ["O", 0.506, 0.6768, 0.7278], ["Si", 0.1843, 0.7687, 0.7223], ["N", 0.9231, 0.9689, 0.6769], ["O", 0.7458, 0.9306, 0.8761], ["O", 0.9347, 0.7339, 0.7849], ["Si", 0.9347, 0.884, 0.6475], ["O", 0.4907, 0.0597, 0.6704], ["O", 0.6991, 0.4923, 0.6429], ["O", 0.4146, 0.1505, 0.6265], ["Si", 0.5632, 0.6368, 0.834], ["O", 0.7353, 0.3466, 0.9631], ["N", 0.7362, 0.1203, 0.8184], ["Si", 0.9492, 0.4726, 0.708], ["O", 0.1963, 0.2458, 0.8092], ["O", 0.1529, 0.8319, 0.9571], ["O", 0.4645, 0.4817, 0.6324], ["Si", 0.829, 0.2126, 0.789], ["O", 0.2118, 0.1828, 0.7102], ["Si", 0.1366, 0.639, 0.8299], ["O", 0.0738, 0.543, 0.8584], ["O", 0.3633, 0.3908, 0.9081], ["Si", 0.8545, 0.9775, 0.7662], ["O", 0.4182, 0.7905, 0.6684], ["Ta", 0.9166, 0.5583, 0.7717], ["Ta", 0.608, 0.3139, 0.7828], ["Si", 0.8202, 0.4485, 0.6491], ["O", 0.0417, 0.5823, 0.8014], ["O", 0.2233, 0.8351, 0.6316], ["O", 0.9238, 0.2919, 0.9439], ["O", 0.5288, 0.1335, 0.7661], ["Si", 0.4738, 0.0628, 0.7349], ["O", 0.188, 0.678, 0.9133], ["Si", 0.4951, 0.4314, 0.8873], ["O", 0.8177, 0.0359, 0.9267], ["O", 0.1494, 0.7811, 0.8452], ["O", 0.5362, 0.5481, 0.96], ["O", 0.3404, 0.5189, 0.6861], ["Si", 0.5505, 0.4599, 0.6573], ["O", 0.947, 0.92, 0.9068], ["Si", 0.418, 0.0992, 0.9354], ["O", 0.7338, 0.3673, 0.8756], ["Ta", 0.2537, 0.6126, 0.6716], ["O", 0.8911, 0.6459, 0.8801], ["O", 0.6652, 0.8255, 0.9654], ["O", 0.3307, 0.9157, 0.7334], ["O", 0.7495, 0.8102, 0.7713], ["O", 0.5744, 0.9714, 0.627], ["O", 0.0929, 0.2179, 0.9181], ["Si", 0.8401, 0.0651, 0.671], ["O", 0.2463, 0.5776, 0.6332], ["Si", 0.9364, 0.196, 0.9198], ["O", 0.559, 0.2309, 0.8189], ["O", 0.8562, 0.3339, 0.7276], ["Si", 0.4777, 0.5576, 0.7054], ["N", 0.8, 0.3468, 0.7811], ["O", 0.6744, 0.9604, 0.6745], ["O", 0.3806, 0.939, 0.9295], ["Si", 0.0283, 0.169, 0.8125], ["O", 0.0597, 0.0038, 0.6289], ["N", 0.711, 0.522, 0.7741], ["Ta", 0.3294, 0.3936, 0.7867], ["O", 0.9678, 0.1367, 0.8441], ["O", 0.439, 0.4163, 0.723], ["Si", 0.3828, 0.6726, 0.7488], ["Si", 0.5368, 0.9474, 0.6601], ["O", 0.0762, 0.4816, 0.6889], ["O", 0.239, 0.0139, 0.6714], ["Si", 0.4351, 0.7926, 0.8089], ["Si", 0.2611, 0.7827, 0.94], ["O", 0.5957, 0.5776, 0.6826], ["O", 0.014, 0.5352, 0.9656], ["N", 0.2762, 0.1285, 0.9307], ["N", 0.4483, 0.7823, 0.7747], ["O", 0.9511, 0.9924, 0.7387], ["Ta", 0.0834, 0.6983, 0.8817], ["O", 0.9547, 0.0267, 0.794], ["O", 0.8123, 0.6907, 0.9607], ["O", 0.639, 0.4932, 0.9061], ["O", 0.8755, 0.1525, 0.7009], ["O", 0.5254, 0.5547, 0.8642], ["Si", 0.6712, 0.6953, 0.951], ["Si", 0.4014, 0.1319, 0.6598], ["O", 0.8841, 0.4923, 0.9189], ["O", 0.881, 0.1419, 0.6406], ["O", 0.0978, 0.8663, 0.7194], ["O", 0.9941, 0.7879, 0.6615], ["N", 0.6004, 0.1033, 0.8641], ["Ta", 0.7901, 0.103, 0.8597], ["Si", 0.3838, 0.2693, 0.7073], ["O", 0.8358, 0.4576, 0.6836], ["O", 0.2534, 0.3284, 0.9623], ["O", 0.4467, 0.5154, 0.8129], ["N", 0.8061, 0.103, 0.7599]]}, "structure_after_r2scan": {"lattice_angstrom": [[9.567, 5.524, 0.0], [-9.567, 5.524, 0.0], [0.0, 0.0, 47.127]], "sites_fractional": [["Ga", 0.9942, 0.5053, 0.5974], ["Ga", 0.1678, 0.8298, 0.5942], ["Ga", 0.0025, 0.9996, 0.5931], ["Ga", 0.1624, 0.3317, 0.5905], ["Ga", 0.3204, 0.6529, 0.5966], ["Ga", 0.3396, 0.1614, 0.5934], ["Ga", 0.4952, 0.4926, 0.5944], ["Ga", 0.6674, 0.8318, 0.5943], ["Ga", 0.4979, 0.9922, 0.5945], ["Ga", 0.6686, 0.3244, 0.5963], ["Ga", 0.8255, 0.6731, 0.5959], ["Ga", 0.8244, 0.164, 0.6041], ["N", 0.1619, 0.6605, 0.5814], ["N", 0.3323, 0.9921, 0.5798], ["N", 0.1725, 0.1693, 0.5814], ["N", 0.3296, 0.4948, 0.581], ["N", 0.4909, 0.8167, 0.5818], ["N", 0.5047, 0.3315, 0.5813], ["N", 0.6577, 0.6619, 0.581], ["N", 0.8328, 0.0023, 0.5833], ["N", 0.6664, 0.1588, 0.5818], ["N", 0.827, 0.503, 0.5824], ["N", 0.9997, 0.8284, 0.581], ["N", 0.9922, 0.3311, 0.5854], ["Ga", 0.1661, 0.6657, 0.5405], ["Ga", 0.3336, 0.9985, 0.5395], ["Ga", 0.1681, 0.1668, 0.5395], ["Ga", 0.3341, 0.5011, 0.5397], ["Ga", 0.4982, 0.8306, 0.5405], ["Ga", 0.5022, 0.3337, 0.5403], ["Ga", 0.666, 0.6662, 0.54], ["Ga", 0.8324, 0.0016, 0.5413], ["Ga", 0.6674, 0.1658, 0.541], ["Ga", 0.832, 0.5008, 0.5412], ["Ga", 0.9999, 0.8314, 0.5401], ["Ga", 0.9959, 0.3326, 0.5415], ["N", 0.0, 0.5, 0.5267], ["N", 0.1667, 0.8333, 0.5267], ["N", 0.0, 0.0, 0.5267], ["N", 0.1667, 0.3333, 0.5267], ["N", 0.3333, 0.6667, 0.5267], ["N", 0.3333, 0.1667, 0.5267], ["N", 0.5, 0.5, 0.5267], ["N", 0.6667, 0.8333, 0.5267], ["N", 0.5, 0.0, 0.5267], ["N", 0.6667, 0.3333, 0.5267], ["N", 0.8333, 0.6667, 0.5267], ["N", 0.8333, 0.1667, 0.5267], ["Ga", 0.0, 0.5, 0.4851], ["Ga", 0.1667, 0.8333, 0.4851], ["Ga", 0.0, 0.0, 0.4851], ["Ga", 0.1667, 0.3333, 0.4851], ["Ga", 0.3333, 0.6667, 0.4851], ["Ga", 0.3333, 0.1667, 0.4851], ["Ga", 0.5, 0.5, 0.4851], ["Ga", 0.6667, 0.8333, 0.4851], ["Ga", 0.5, 0.0, 0.4851], ["Ga", 0.6667, 0.3333, 0.4851], ["Ga", 0.8333, 0.6667, 0.4851], ["Ga", 0.8333, 0.1667, 0.4851], ["N", 0.1667, 0.6667, 0.4716], ["N", 0.3333, 1.0, 0.4716], ["N", 0.1667, 0.1667, 0.4716], ["N", 0.3333, 0.5, 0.4716], ["N", 0.5, 0.8333, 0.4716], ["N", 0.5, 0.3333, 0.4716], ["N", 0.6667, 0.6667, 0.4716], ["N", 0.8333, 1.0, 0.4716], ["N", 0.6667, 0.1667, 0.4716], ["N", 0.8333, 0.5, 0.4716], ["N", 0.0, 0.8333, 0.4716], ["N", 1.0, 0.3333, 0.4716], ["Ga", 0.1667, 0.6667, 0.43], ["Ga", 0.3333, 1.0, 0.43], ["Ga", 0.1667, 0.1667, 0.43], ["Ga", 0.3333, 0.5, 0.43], ["Ga", 0.5, 0.8333, 0.43], ["Ga", 0.5, 0.3333, 0.43], ["Ga", 0.6667, 0.6667, 0.43], ["Ga", 0.8333, 1.0, 0.43], ["Ga", 0.6667, 0.1667, 0.43], ["Ga", 0.8333, 0.5, 0.43], ["Ga", 0.0, 0.8333, 0.43], ["Ga", 1.0, 0.3333, 0.43], ["N", 0.0, 0.5, 0.4164], ["N", 0.1667, 0.8333, 0.4164], ["N", 0.0, 0.0, 0.4164], ["N", 0.1667, 0.3333, 0.4164], ["N", 0.3333, 0.6667, 0.4164], ["N", 0.3333, 0.1667, 0.4164], ["N", 0.5, 0.5, 0.4164], ["N", 0.6667, 0.8333, 0.4164], ["N", 0.5, 0.0, 0.4164], ["N", 0.6667, 0.3333, 0.4164], ["N", 0.8333, 0.6667, 0.4164], ["N", 0.8333, 0.1667, 0.4164], ["Ga", 0.0, 0.5, 0.3749], ["Ga", 0.1667, 0.8333, 0.3749], ["Ga", 0.0, 0.0, 0.3749], ["Ga", 0.1667, 0.3333, 0.3749], ["Ga", 0.3333, 0.6667, 0.3749], ["Ga", 0.3333, 0.1667, 0.3749], ["Ga", 0.5, 0.5, 0.3749], ["Ga", 0.6667, 0.8333, 0.3749], ["Ga", 0.5, 0.0, 0.3749], ["Ga", 0.6667, 0.3333, 0.3749], ["Ga", 0.8333, 0.6667, 0.3749], ["Ga", 0.8333, 0.1667, 0.3749], ["N", 0.1667, 0.6667, 0.3613], ["N", 0.3333, 1.0, 0.3613], ["N", 0.1667, 0.1667, 0.3613], ["N", 0.3333, 0.5, 0.3613], ["N", 0.5, 0.8333, 0.3613], ["N", 0.5, 0.3333, 0.3613], ["N", 0.6667, 0.6667, 0.3613], ["N", 0.8333, 1.0, 0.3613], ["N", 0.6667, 0.1667, 0.3613], ["N", 0.8333, 0.5, 0.3613], ["N", 0.0, 0.8333, 0.3613], ["N", 1.0, 0.3333, 0.3613], ["H", 0.3333, 1.0, 0.3397], ["H", 0.1667, 0.1667, 0.3397], ["H", 0.3333, 0.5, 0.3397], ["H", 0.5, 0.8333, 0.3397], ["H", 0.6667, 0.6667, 0.3397], ["H", 0.6667, 0.1667, 0.3397], ["H", 0.8333, 0.5, 0.3397], ["H", 0.0, 0.8333, 0.3397], ["H", 1.0, 0.3333, 0.3397], ["Ga", 0.0052, 0.5089, 0.0027], ["Ga", 0.1616, 0.8313, 0.9994], ["Ga", 0.0052, 0.0026, 0.0006], ["Ga", 0.1824, 0.337, 0.9972], ["Ga", 0.336, 0.6786, 0.9992], ["Ga", 0.3457, 0.1683, 0.9993], ["Ga", 0.5051, 0.5105, 0.9977], ["Ga", 0.6674, 0.8376, 0.0029], ["Ga", 0.4955, 0.0096, 0.001], ["Ga", 0.6745, 0.3427, 0.9983], ["Ga", 0.8321, 0.6714, 0.999], ["Ga", 0.8379, 0.1721, 0.005], ["N", 0.1705, 0.6737, 0.0149], ["N", 0.3264, 0.9961, 0.0147], ["N", 0.1764, 0.1699, 0.0128], ["N", 0.3374, 0.51, 0.012], ["N", 0.5022, 0.845, 0.0139], ["N", 0.5057, 0.3409, 0.0119], ["N", 0.6682, 0.6703, 0.0154], ["N", 0.8401, 0.007, 0.014], ["N", 0.669, 0.1711, 0.0131], ["N", 0.8356, 0.5072, 0.0145], ["N", 0.0, 0.8341, 0.0137], ["N", 0.0098, 0.3371, 0.0121], ["Ga", 0.1681, 0.6688, 0.0555], ["Ga", 0.3312, 0.9988, 0.0556], ["Ga", 0.1686, 0.1674, 0.0544], ["Ga", 0.3347, 0.502, 0.0539], ["Ga", 0.4994, 0.8344, 0.0551], ["Ga", 0.501, 0.3354, 0.054], ["Ga", 0.6669, 0.6657, 0.0554], ["Ga", 0.8344, 0.9997, 0.0558], ["Ga", 0.6657, 0.1673, 0.0555], ["Ga", 0.8328, 0.5017, 0.0551], ["Ga", 0.9996, 0.8321, 0.0548], ["Ga", 0.0035, 0.3351, 0.055], ["N", 0.0, 0.5, 0.0687], ["N", 0.1667, 0.8333, 0.0687], ["N", 0.0, 0.0, 0.0687], ["N", 0.1667, 0.3333, 0.0687], ["N", 0.3333, 0.6667, 0.0687], ["N", 0.3333, 0.1667, 0.0687], ["N", 0.5, 0.5, 0.0687], ["N", 0.6667, 0.8333, 0.0687], ["N", 0.5, 0.0, 0.0687], ["N", 0.6667, 0.3333, 0.0687], ["N", 0.8333, 0.6667, 0.0687], ["N", 0.8333, 0.1667, 0.0687], ["Ga", 0.0, 0.5, 0.1102], ["Ga", 0.1667, 0.8333, 0.1102], ["Ga", 0.0, 0.0, 0.1102], ["Ga", 0.1667, 0.3333, 0.1102], ["Ga", 0.3333, 0.6667, 0.1102], ["Ga", 0.3333, 0.1667, 0.1102], ["Ga", 0.5, 0.5, 0.1102], ["Ga", 0.6667, 0.8333, 0.1102], ["Ga", 0.5, 0.0, 0.1102], ["Ga", 0.6667, 0.3333, 0.1102], ["Ga", 0.8333, 0.6667, 0.1102], ["Ga", 0.8333, 0.1667, 0.1102], ["N", 0.1667, 0.6667, 0.1238], ["N", 0.3333, 1.0, 0.1238], ["N", 0.1667, 0.1667, 0.1238], ["N", 0.3333, 0.5, 0.1238], ["N", 0.5, 0.8333, 0.1238], ["N", 0.5, 0.3333, 0.1238], ["N", 0.6667, 0.6667, 0.1238], ["N", 0.8333, 1.0, 0.1238], ["N", 0.6667, 0.1667, 0.1238], ["N", 0.8333, 0.5, 0.1238], ["N", 0.0, 0.8333, 0.1238], ["N", 1.0, 0.3333, 0.1238], ["Ga", 0.1667, 0.6667, 0.1653], ["Ga", 0.3333, 1.0, 0.1653], ["Ga", 0.1667, 0.1667, 0.1653], ["Ga", 0.3333, 0.5, 0.1653], ["Ga", 0.5, 0.8333, 0.1653], ["Ga", 0.5, 0.3333, 0.1653], ["Ga", 0.6667, 0.6667, 0.1653], ["Ga", 0.8333, 1.0, 0.1653], ["Ga", 0.6667, 0.1667, 0.1653], ["Ga", 0.8333, 0.5, 0.1653], ["Ga", 0.0, 0.8333, 0.1653], ["Ga", 1.0, 0.3333, 0.1653], ["N", 0.0, 0.5, 0.1789], ["N", 0.1667, 0.8333, 0.1789], ["N", 0.0, 0.0, 0.1789], ["N", 0.1667, 0.3333, 0.1789], ["N", 0.3333, 0.6667, 0.1789], ["N", 0.3333, 0.1667, 0.1789], ["N", 0.5, 0.5, 0.1789], ["N", 0.6667, 0.8333, 0.1789], ["N", 0.5, 0.0, 0.1789], ["N", 0.6667, 0.3333, 0.1789], ["N", 0.8333, 0.6667, 0.1789], ["N", 0.8333, 0.1667, 0.1789], ["Ga", 0.0, 0.5, 0.2204], ["Ga", 0.1667, 0.8333, 0.2204], ["Ga", 0.0, 0.0, 0.2204], ["Ga", 0.1667, 0.3333, 0.2204], ["Ga", 0.3333, 0.6667, 0.2204], ["Ga", 0.3333, 0.1667, 0.2204], ["Ga", 0.5, 0.5, 0.2204], ["Ga", 0.6667, 0.8333, 0.2204], ["Ga", 0.5, 0.0, 0.2204], ["Ga", 0.6667, 0.3333, 0.2204], ["Ga", 0.8333, 0.6667, 0.2204], ["Ga", 0.8333, 0.1667, 0.2204], ["N", 0.1667, 0.6667, 0.234], ["N", 0.3333, 1.0, 0.234], ["N", 0.1667, 0.1667, 0.234], ["N", 0.3333, 0.5, 0.234], ["N", 0.5, 0.8333, 0.234], ["N", 0.5, 0.3333, 0.234], ["N", 0.6667, 0.6667, 0.234], ["N", 0.8333, 1.0, 0.234], ["N", 0.6667, 0.1667, 0.234], ["N", 0.8333, 0.5, 0.234], ["N", 0.0, 0.8333, 0.234], ["N", 1.0, 0.3333, 0.234], ["H", 0.3333, 1.0, 0.2557], ["H", 0.1667, 0.1667, 0.2557], ["H", 0.3333, 0.5, 0.2557], ["H", 0.5, 0.8333, 0.2557], ["H", 0.6667, 0.6667, 0.2557], ["H", 0.6667, 0.1667, 0.2557], ["H", 0.8333, 0.5, 0.2557], ["H", 0.0, 0.8333, 0.2557], ["H", 1.0, 0.3333, 0.2557], ["Si", 0.1629, 0.8459, 0.661], ["O", 0.9913, 0.2848, 0.7984], ["Ta", 0.0947, 0.9528, 0.9307], ["O", 0.5468, 0.7755, 0.8299], ["O", 0.4228, 0.3118, 0.7741], ["O", 0.7196, 0.6806, 0.8213], ["O", 0.2971, 0.4993, 0.7609], ["O", 0.1416, 0.8699, 0.8999], ["O", 0.334, 0.7403, 0.9636], ["O", 0.4724, 0.292, 0.8721], ["O", 0.5491, 0.1998, 0.9146], ["O", 0.7511, 0.3007, 0.6306], ["Si", 0.7826, 0.5034, 0.8947], ["O", 0.8827, 0.2324, 0.8896], ["O", 0.8027, 0.7847, 0.6274], ["Si", 0.7933, 0.9064, 0.9075], ["Ta", 0.0569, 0.9976, 0.7085], ["Si", 0.5788, 0.2316, 0.8805], ["O", 0.185, 0.7512, 0.6856], ["Si", 0.8859, 0.4217, 0.9476], ["N", 0.4499, 0.2903, 0.6734], ["O", 0.2881, 0.663, 0.8217], ["O", 0.6859, 0.7504, 0.9178], ["O", 0.2718, 0.6721, 0.7251], ["O", 0.6143, 0.0749, 0.7216], ["Si", 0.2509, 0.2801, 0.9297], ["O", 0.9699, 0.5476, 0.6343], ["Si", 0.5689, 0.0912, 0.8281], ["O", 0.4457, 0.9416, 0.8178], ["O", 0.4506, 0.1311, 0.9691], ["O", 0.4362, 0.1683, 0.7211], ["N", 0.0129, 0.6055, 0.7338], ["Si", 0.7712, 0.691, 0.7881], ["Si", 0.7827, 0.16, 0.7273], ["O", 0.0248, 0.9989, 0.9626], ["O", 0.5057, 0.673, 0.7274], ["Si", 0.1837, 0.764, 0.7224], ["N", 0.9242, 0.967, 0.6772], ["O", 0.7432, 0.9334, 0.8765], ["O", 0.9358, 0.7348, 0.7843], ["Si", 0.9358, 0.882, 0.6479], ["O", 0.4939, 0.0557, 0.6703], ["O", 0.6986, 0.4883, 0.6427], ["O", 0.4202, 0.1477, 0.6262], ["Si", 0.568, 0.6429, 0.834], ["O", 0.7356, 0.3551, 0.9623], ["N", 0.7326, 0.1213, 0.8186], ["Si", 0.9474, 0.4693, 0.7083], ["O", 0.1964, 0.2533, 0.8114], ["O", 0.1545, 0.836, 0.9574], ["O", 0.4635, 0.4756, 0.6323], ["Si", 0.8262, 0.2135, 0.7892], ["O", 0.2117, 0.1804, 0.7097], ["Si", 0.1382, 0.6372, 0.8306], ["O", 0.0751, 0.5396, 0.859], ["O", 0.365, 0.3973, 0.9081], ["Si", 0.8569, 0.9798, 0.767], ["O", 0.4175, 0.7846, 0.6687], ["Ta", 0.9162, 0.5576, 0.7723], ["Ta", 0.6035, 0.3134, 0.7833], ["Si", 0.8207, 0.4461, 0.6492], ["O", 0.0405, 0.5826, 0.8024], ["O", 0.2234, 0.8317, 0.6315], ["O", 0.9221, 0.2946, 0.9442], ["O", 0.5253, 0.1329, 0.7665], ["Si", 0.4712, 0.0573, 0.7357], ["O", 0.1924, 0.6799, 0.9142], ["Si", 0.4965, 0.4371, 0.8871], ["O", 0.8195, 0.0394, 0.9272], ["O", 0.1548, 0.7793, 0.8466], ["O", 0.5406, 0.5502, 0.9601], ["O", 0.338, 0.5114, 0.6862], ["Si", 0.5501, 0.4556, 0.6573], ["O", 0.9485, 0.9262, 0.9061], ["Si", 0.4172, 0.1057, 0.9348], ["O", 0.7323, 0.369, 0.8747], ["Ta", 0.2523, 0.6069, 0.6719], ["O", 0.8925, 0.6468, 0.8791], ["O", 0.6649, 0.8272, 0.9655], ["O", 0.3281, 0.9097, 0.7342], ["O", 0.7517, 0.813, 0.7722], ["O", 0.5726, 0.9632, 0.6271], ["O", 0.0926, 0.2255, 0.9172], ["Si", 0.8395, 0.0611, 0.6714], ["O", 0.246, 0.5733, 0.6332], ["Si", 0.935, 0.2001, 0.9197], ["O", 0.5529, 0.2288, 0.8191], ["O", 0.8526, 0.3304, 0.7276], ["Si", 0.4771, 0.5527, 0.7053], ["N", 0.7954, 0.3465, 0.7813], ["O", 0.6742, 0.9533, 0.6746], ["O", 0.3803, 0.9457, 0.9289], ["Si", 0.0279, 0.1746, 0.8135], ["O", 0.0597, 0.0019, 0.6291], ["N", 0.7107, 0.5232, 0.7753], ["Ta", 0.3298, 0.3954, 0.7878], ["O", 0.9636, 0.1405, 0.8448], ["O", 0.4423, 0.4123, 0.7227], ["Si", 0.3828, 0.6688, 0.7486], ["Si", 0.537, 0.941, 0.6604], ["O", 0.074, 0.477, 0.6891], ["O", 0.2432, 0.0117, 0.6711], ["Si", 0.4342, 0.7921, 0.8084], ["Si", 0.264, 0.7896, 0.9402], ["O", 0.5945, 0.5745, 0.6822], ["O", 0.0146, 0.5397, 0.9652], ["N", 0.2742, 0.1327, 0.9293], ["N", 0.4465, 0.7805, 0.7743], ["O", 0.9534, 0.9921, 0.7394], ["Ta", 0.0836, 0.693, 0.8826], ["O", 0.9587, 0.033, 0.7947], ["O", 0.8169, 0.6972, 0.9607], ["O", 0.6414, 0.4974, 0.9057], ["O", 0.8724, 0.1489, 0.701], ["O", 0.5269, 0.5609, 0.8643], ["Si", 0.6741, 0.699, 0.951], ["Si", 0.4054, 0.1287, 0.6597], ["O", 0.8876, 0.4952, 0.9177], ["O", 0.8789, 0.1373, 0.6408], ["O", 0.0979, 0.8626, 0.719], ["O", 0.9968, 0.7873, 0.6617], ["N", 0.5944, 0.1034, 0.864], ["Ta", 0.7862, 0.1058, 0.8601], ["Si", 0.3839, 0.2644, 0.7072], ["O", 0.8351, 0.4544, 0.6836], ["O", 0.2521, 0.3318, 0.9618], ["O", 0.456, 0.521, 0.8123], ["N", 0.8074, 0.1038, 0.7602]]}, "definitions": "The barrier for holes is the channel's valence edge less the insulator's, and that for electrons is the insulator's conduction edge less the channel's. By our own rule, the glass's valence edge passes over one filled level for every 20 anions, which in oxides usually puts it 0.2 to 0.7 eV under the highest, and with nitrogen can put it further. Its conduction edge passes over up to as many empty levels that are spread over fewer than ten atoms.", "run_times": ["r²SCAN and HSE06 on the channel's crystal (4 atoms): 11 s on 16 vCPUs (Intel Xeon).", "melt, quench and vibrations of the glass with PET-MAD, 6 runs (120 atoms): 2,368 to 2,620 s each on 4 vCPUs (AMD EPYC).", "r²SCAN relaxation of the glass in the DFT code, 6 runs (120 atoms): 159 to 442 s each on 16 vCPUs (AMD EPYC, Intel Xeon).", "levels of the glass in the DFT code, once with HSE06 and twice with dielectric-dependent PBE0, 6 runs (120 atoms): 275 to 693 s each on 16 vCPUs (AMD EPYC, Intel Xeon).", "melt and quench of the insulator on the channel with PET-MAD, 10 runs (296 atoms): 1,007 to 1,860 s each on 16 vCPUs (AMD EPYC, Intel Xeon).", "r²SCAN relaxation of the stack in the DFT code, 10 runs (386 atoms): 314 to 884 s each on 16 vCPUs (AMD EPYC, Intel Xeon)."]}